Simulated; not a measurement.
{"formula": "ErPdAs", "space_group": "Pnma", "property": "Bader charges", "method": {"name": "r²SCAN, with Bader's analysis of the density", "program": "our DFT code", "known_error": "In our tests on ten compounds of lanthanides with 4f in the core, our DFT code's charge on the lanthanide was 0.03 to 0.08 e higher than VASP's, and no other element's differed by more."}, "notes": ["A Bader charge is not an oxidation state: in a salt it's usually smaller, and in an alloy it also counts how the atoms share the space.", "Our own script averages the atoms' charges, and gives any maximum of the density on a bond between two like atoms of a non-metal or metalloid to those atoms.", "Electrons between the atoms, as in an electride, count as an atom's unless the density has a maximum there.", "The remaining notes are on the crystal's structure and ground state.", "Er is calculated as trivalent, with its 4f electrons held in the core, so their moment and levels are left out. Its PAW file is pslibrary's, regenerated with an added f projector that was set by agreement with VASP."], "caution": "The crystal's structure or ground state is in some doubt; see the notes after the results.", "values": {"mean_charges_e": {"Er": 1.66, "Pd": -0.55, "As": -1.11}, "mean_basin_volumes_Å3": {"Er": 15.2, "Pd": 19.2, "As": 21.8}}, "structure": {"cell": {"a": 6.998, "b": 4.072, "c": 7.88}, "sites": [["Er", "4c", 0.0338, 0.25, 0.1926], ["Pd", "4c", 0.1408, 0.25, 0.5632], ["As", "4c", 0.2441, 0.25, 0.8794]], "relaxed_in": "r²SCAN", "starting_structure": "a calculated one from the Materials Project"}, "ground_state": {"method": "r²SCAN", "program": "our DFT code", "energy_above_hull_meV_per_atom": 3, "magnetic_order_without_4f_moments": "none"}, "notes_on_the_results": {"notes": ["The remaining notes are on the crystal's structure and ground state.", "Learned potentials relaxed some other structures of this formula and put them higher, and DFT didn't calculate them, so one may still be lower.", "The ground state's bands, in r²SCAN, touch or overlap only slightly, and that functional can close a real gap."]}, "run_times": {"this_property": ["Our DFT code, r²SCAN single point with Bader charges (12 atoms, 400 k-points): 18 s on 16 vCPUs (AMD EPYC)."]}}